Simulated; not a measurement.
{"material": "amorphous Sr₀.₉Hf₀.₁O₁.₁ on Si", "family": "amorphous insulators on silicon, germanium and other cubic channels", "design": {"channel": "Si", "host": "Sr", "guest": "Hf", "share": 0.1, "nitrogen": 0}, "what": "one cell of amorphous Sr₀.₉Hf₀.₁O₁.₁", "formula": "Hf5Sr43O53", "method": "Quenched from the melt with the learned potential PET-MAD, which also gave the vibrations, and relaxed with its cell in r²SCAN (our DFT code). The gap with vibrations is from one snapshot, so its difference from the gap at rest is noisy. A gap is at Γ. It passes over one filled level for every 20 anions, and up to as many empty ones that are spread over fewer than ten atoms. Our DFT code is version 0.2.0, and VASP is version 6.6.1, in our patched build r10. PET-MAD gives forces in two ways, as the gradient of its energy and by a quicker direct prediction, which needn't agree with it. This cell was quenched with the gradient, and the glasses in the method's own check against measurements with the direct forces. The optical permittivity is from r²SCAN in VASP.", "check_against_measurements": {"summary": "This method failed its check, against internal photoemission from one group on 12 channels and photoemission from seven groups on silicon. Between channels, a change in the insulator's conduction edge over the channel's valence edge was 0.68 eV off (root mean square), where 0.5 was allowed and predicting no change gives 0.70. A change of insulator was 0.69 eV off for electrons, against 0.64, and 0.87 for holes, against 0.92. Without silica, both were about twice as far off as predicting no change. Against internal photoemission, the conduction edges of insulators other than silica lay 0.5 eV too low on silicon, on average, and 0.5 eV too high on germanium. Barriers for holes were 0.7 eV too high on average, and Al₂O₃'s and HfO₂'s on silicon 0.9 to 2.3 eV too high. Nine of the alloy channels weren't compared, SiGe among them. The channel's gap, which the barrier for electrons subtracts, is unchecked, as are the density, the permittivity and the bonds.", "properties": {}}, "caveats": ["By our own rule, a cell is partly crystallised if its cations' strongest Bragg peak is over half a perfect crystal's. Glassy ones have 0.15 to 0.4 of it, and some lie between.", "The hybrid's gaps of these glasses can miss those of real films by about 2 eV either way. Silica's is 9.9 eV against a measured 8.9 (Afanas'ev and Stesmans, 2000)."], "quench_ps": 14.1, "partly_crystallised": false, "density_g_cm3": 4.638, "optical_permittivity_zz": 3.305, "gap_ev": {"r2scan": 2.673, "hse06": 3.607, "dielectric_dependent_pbe0": 4.769, "dielectric_dependent_pbe0_with_vibrations": 4.64}, "cations": {"Hf": {"anions_around": 4.8, "median_bond_angstrom": 2.046}, "Sr": {"anions_around": 5.116, "median_bond_angstrom": 2.504}}, "largest_force_left_ev_angstrom": 0.027, "structure_from_learned_potential": {"lattice_angstrom": [[12.556, 0.0, 0.0], [0.0, 12.556, 0.0], [0.0, 0.0, 12.556]], "sites_fractional": [["O", 0.9866, 0.7899, 0.7401], ["Sr", 0.4559, 0.6869, 0.3956], ["Sr", 0.625, 0.6838, 0.606], ["Sr", 0.4237, 0.8919, 0.6206], ["Sr", 0.3163, 0.6581, 0.7538], ["O", 0.8103, 0.6079, 0.2075], ["Sr", 0.1379, 0.0533, 0.5701], ["Sr", 0.9382, 0.8035, 0.5487], ["Hf", 0.0096, 0.3627, 0.4921], ["Sr", 0.7186, 0.7967, 0.0905], ["O", 0.1461, 0.3112, 0.8535], ["O", 0.9338, 0.3848, 0.0511], ["Sr", 0.8136, 0.2203, 0.408], ["Sr", 0.302, 0.3332, 0.3753], ["O", 0.1646, 0.4176, 0.49], ["O", 0.7448, 0.1555, 0.5708], ["O", 0.8366, 0.994, 0.7419], ["O", 0.7114, 0.2918, 0.2669], ["Sr", 0.4083, 0.2343, 0.8734], ["O", 0.6137, 0.3988, 0.6071], ["Sr", 0.6042, 0.3849, 0.4102], ["Hf", 0.9645, 0.9264, 0.8128], ["O", 0.3672, 0.4056, 0.7819], ["O", 0.5647, 0.7717, 0.2327], ["O", 0.2946, 0.8943, 0.1382], ["Sr", 0.8217, 0.5739, 0.4141], ["O", 0.4984, 0.4308, 0.2574], ["Sr", 0.3529, 0.4819, 0.1622], ["O", 0.9036, 0.5788, 0.8614], ["Sr", 0.2527, 0.4492, 0.9338], ["O", 0.9074, 0.098, 0.2894], ["O", 0.0238, 0.2087, 0.5172], ["Sr", 0.8993, 0.166, 0.6771], ["O", 0.051, 0.0484, 0.744], ["Sr", 0.6966, 0.9939, 0.8829], ["O", 0.8143, 0.9102, 0.4545], ["O", 0.5862, 0.9058, 0.0063], ["Sr", 0.7847, 0.4402, 0.6612], ["Sr", 0.2584, 0.7105, 0.1257], ["Sr", 0.7802, 0.7231, 0.8163], ["O", 0.8568, 0.8726, 0.9342], ["Sr", 0.4533, 0.482, 0.6329], ["Sr", 0.58, 0.2147, 0.6317], ["O", 0.3068, 0.9874, 0.492], ["Sr", 0.5188, 0.7736, 0.882], ["O", 0.3406, 0.6332, 0.5587], ["Hf", 0.9233, 0.9522, 0.3398], ["O", 0.0828, 0.6326, 0.1], ["O", 0.6627, 0.6481, 0.9726], ["Hf", 0.4201, 0.0918, 0.4338], ["O", 0.5535, 0.8193, 0.4995], ["O", 0.5033, 0.0338, 0.3149], ["Sr", 0.2701, 0.1943, 0.121], ["O", 0.8313, 0.8763, 0.2284], ["O", 0.0437, 0.9462, 0.4534], ["O", 0.822, 0.3029, 0.799], ["O", 0.6232, 0.5815, 0.4171], ["O", 0.0721, 0.1421, 0.1077], ["O", 0.2925, 0.1103, 0.948], ["Sr", 0.2686, 0.9288, 0.9431], ["O", 0.5986, 0.1848, 0.8321], ["O", 0.5112, 0.0506, 0.5615], ["O", 0.6373, 0.8431, 0.7453], ["Sr", 0.6466, 0.8944, 0.3544], ["O", 0.2974, 0.6298, 0.2894], ["Sr", 0.6201, 0.5903, 0.2228], ["Sr", 0.5254, 0.5113, 0.9165], ["Sr", 0.8627, 0.24, 0.1466], ["Sr", 0.8034, 0.523, 0.0293], ["O", 0.7771, 0.1495, 0.9954], ["Sr", 0.9791, 0.3984, 0.8678], ["Sr", 0.0827, 0.1831, 0.2965], ["O", 0.513, 0.6139, 0.7546], ["Sr", 0.1899, 0.6054, 0.4409], ["O", 0.662, 0.3782, 0.9926], ["Sr", 0.2151, 0.9408, 0.3141], ["O", 0.9972, 0.4088, 0.6532], ["O", 0.4486, 0.2498, 0.4666], ["Sr", 0.1902, 0.3923, 0.6915], ["Sr", 0.5673, 0.2931, 0.1475], ["O", 0.0004, 0.6617, 0.4289], ["Sr", 0.9666, 0.976, 0.0873], ["O", 0.8501, 0.4002, 0.488], ["Sr", 0.9685, 0.7165, 0.2341], ["O", 0.3514, 0.8357, 0.7983], ["O", 0.0748, 0.9206, 0.9345], ["Sr", 0.0479, 0.6907, 0.9221], ["O", 0.2774, 0.1426, 0.3326], ["Sr", 0.05, 0.4516, 0.1825], ["O", 0.8141, 0.6422, 0.6189], ["O", 0.3658, 0.6003, 0.9964], ["O", 0.9901, 0.342, 0.3307], ["Sr", 0.1105, 0.1409, 0.9122], ["Sr", 0.6956, 0.9679, 0.6022], ["Hf", 0.7161, 0.2589, 0.9044], ["O", 0.2143, 0.3586, 0.2052], ["O", 0.0448, 0.8962, 0.2427], ["Sr", 0.4767, 0.9262, 0.156], ["O", 0.15, 0.5634, 0.8021], ["O", 0.3996, 0.33, 0.0357], ["Sr", 0.9958, 0.5983, 0.6837]]}, "structure_after_r2scan": {"lattice_angstrom": [[12.505, -0.081, 0.2], [-0.081, 12.835, 0.051], [0.2, 0.051, 12.29]], "sites_fractional": [["O", 0.9938, 0.7892, 0.7446], ["Sr", 0.4514, 0.6891, 0.4041], ["Sr", 0.629, 0.698, 0.6101], ["Sr", 0.4137, 0.8966, 0.6266], ["Sr", 0.3203, 0.6483, 0.7653], ["O", 0.805, 0.6157, 0.2109], ["Sr", 0.1374, 0.0642, 0.5662], ["Sr", 0.9416, 0.8098, 0.5521], ["Hf", 0.0076, 0.3651, 0.4889], ["Sr", 0.7199, 0.7902, 0.0948], ["O", 0.1515, 0.3099, 0.8394], ["O", 0.9437, 0.3941, 0.0496], ["Sr", 0.8138, 0.2254, 0.4069], ["Sr", 0.3106, 0.3336, 0.3682], ["O", 0.1635, 0.4151, 0.4743], ["O", 0.7437, 0.1474, 0.5689], ["O", 0.8385, 0.9842, 0.7394], ["O", 0.7135, 0.296, 0.2641], ["Sr", 0.4107, 0.2387, 0.8643], ["O", 0.6186, 0.3872, 0.6126], ["Sr", 0.6088, 0.3839, 0.4115], ["Hf", 0.966, 0.9237, 0.815], ["O", 0.3718, 0.4133, 0.7786], ["O", 0.5616, 0.7695, 0.24], ["O", 0.2942, 0.889, 0.1384], ["Sr", 0.8188, 0.5814, 0.4212], ["O", 0.4957, 0.4227, 0.2617], ["Sr", 0.3604, 0.4821, 0.1569], ["O", 0.9012, 0.5769, 0.8612], ["Sr", 0.2508, 0.4402, 0.9346], ["O", 0.9025, 0.0992, 0.2899], ["O", 0.0187, 0.2146, 0.517], ["Sr", 0.8967, 0.1568, 0.676], ["O", 0.0504, 0.0469, 0.7412], ["Sr", 0.6963, 0.9876, 0.8859], ["O", 0.8092, 0.9012, 0.4589], ["O", 0.5874, 0.8949, 0.0103], ["Sr", 0.7852, 0.4429, 0.6662], ["Sr", 0.2648, 0.7071, 0.1212], ["Sr", 0.7805, 0.72, 0.8206], ["O", 0.8552, 0.8678, 0.9375], ["Sr", 0.4667, 0.4871, 0.6257], ["Sr", 0.5796, 0.2091, 0.6317], ["O", 0.3026, 0.9867, 0.4899], ["Sr", 0.5165, 0.7646, 0.8905], ["O", 0.3279, 0.6158, 0.5645], ["Hf", 0.9165, 0.9564, 0.3413], ["O", 0.0857, 0.6379, 0.1062], ["O", 0.6598, 0.6396, 0.9803], ["Hf", 0.4177, 0.0923, 0.4329], ["O", 0.5427, 0.8223, 0.5045], ["O", 0.5058, 0.0364, 0.313], ["Sr", 0.269, 0.1992, 0.1167], ["O", 0.8231, 0.8839, 0.2293], ["O", 0.0373, 0.9588, 0.4533], ["O", 0.8278, 0.2989, 0.7949], ["O", 0.6132, 0.5793, 0.4292], ["O", 0.0701, 0.1494, 0.1056], ["O", 0.2947, 0.1134, 0.9426], ["Sr", 0.2642, 0.9329, 0.946], ["O", 0.6023, 0.1774, 0.8352], ["O", 0.5035, 0.0509, 0.5639], ["O", 0.639, 0.8404, 0.7516], ["Sr", 0.6436, 0.8972, 0.3547], ["O", 0.307, 0.6251, 0.2853], ["Sr", 0.6147, 0.5911, 0.2284], ["Sr", 0.5273, 0.502, 0.912], ["Sr", 0.8732, 0.2461, 0.1438], ["Sr", 0.8019, 0.5175, 0.0333], ["O", 0.7867, 0.147, 0.9941], ["Sr", 0.985, 0.4007, 0.8593], ["Sr", 0.0803, 0.1832, 0.2995], ["O", 0.5217, 0.6134, 0.7527], ["Sr", 0.1884, 0.6005, 0.4355], ["O", 0.668, 0.3697, 0.9905], ["Sr", 0.2086, 0.9449, 0.3112], ["O", 0.001, 0.421, 0.647], ["O", 0.4478, 0.2459, 0.4665], ["Sr", 0.1981, 0.4068, 0.6798], ["Sr", 0.5676, 0.2874, 0.1503], ["O", 0.0019, 0.6674, 0.4288], ["Sr", 0.9539, 0.987, 0.0875], ["O", 0.8486, 0.4062, 0.486], ["Sr", 0.9664, 0.7244, 0.2339], ["O", 0.3489, 0.8264, 0.8086], ["O", 0.0711, 0.9343, 0.9375], ["Sr", 0.0472, 0.6837, 0.9233], ["O", 0.2777, 0.1444, 0.3294], ["Sr", 0.054, 0.4568, 0.1859], ["O", 0.8163, 0.646, 0.6212], ["O", 0.3664, 0.595, 0.9863], ["O", 0.9861, 0.3377, 0.3251], ["Sr", 0.1112, 0.1424, 0.9055], ["Sr", 0.6918, 0.9674, 0.6053], ["Hf", 0.7207, 0.2516, 0.9034], ["O", 0.2179, 0.3635, 0.196], ["O", 0.0371, 0.9026, 0.2414], ["Sr", 0.476, 0.9221, 0.1601], ["O", 0.1467, 0.5576, 0.8077], ["O", 0.4057, 0.3317, 0.029], ["Sr", 0.9984, 0.6037, 0.6802]]}, "run_times": ["r²SCAN and HSE06 on the channel's crystal in our DFT code (8 atoms): 26 s on 16 vCPUs (Intel Xeon).", "melt and quench of the insulator on the channel with PET-MAD, 10 runs (213 atoms): 531 to 1,423 s each on 16 vCPUs (AMD EPYC, Intel Xeon).", "r²SCAN relaxation of the stack in our DFT code, 10 runs (213 atoms): 207 to 408 s each on 16 vCPUs (AMD EPYC, Intel Xeon).", "melt, quench and vibrations of the glass with PET-MAD, on its energy's gradient, 6 runs (101 atoms): 2,494 to 2,676 s each on 4 vCPUs (AMD EPYC).", "r²SCAN relaxation of the glass in our DFT code, 6 runs (101 atoms): 129 to 634 s each on 16 vCPUs (AMD EPYC, Intel Xeon).", "levels of the glass in our DFT code, once with HSE06 and twice with dielectric-dependent PBE0, 6 runs (101 atoms): 382 to 730 s each on 16 vCPUs (AMD EPYC, Intel Xeon)."]}